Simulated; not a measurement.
{"formula": "BaTiNb2O8", "space_group": "C2/m", "property": "refractive index and optical absorption", "method": {"name": "r²SCAN by independent particles, moved to HSE06's gap, without excitons, local fields, phonons or spin–orbit coupling", "program": "dft", "known_error": "In our tests on 54 crystals with direct gaps over 1.2 eV, it missed the refractive index measured below the gap by 3% on average, while Abbe numbers were about a quarter too high, and absorption near the edge was often only half the measured."}, "notes": ["The onsets share the error of HSE06's gap. In our tests on 35 oxides of early transition metals to which it gave over 4 eV, HSE06's gap was always wider than the measured one, mostly an edge of absorption, by 1.0 eV on average.", "Coordinates of k are in the reciprocal axes of the conventional cell.", "The remaining notes are on the crystal's structure and ground state.", "In a wide-gap oxide of Ti, V, Nb, Ta, Mo or W, the gap in r²SCAN is typically 0 to 15% below the measured edge of absorption, by our tests."], "values": {"refractive_index_at_long_wavelengths": 1.94, "electronic_permittivity": 3.77, "refractive_index_at_589_nm": 1.99, "refractive_index_at_589_nm_by_polarisation": {"along b": 1.97, "nearly perpendicular to the bc plane": 1.98, "at 4° from c": 2.01}, "birefringence_at_long_wavelengths": 0.041, "birefringence_at_589_nm": 0.039, "abbe_number": 28, "onset_of_direct_absorption_at_1_per_μm_eV": 4.81, "onset_above_band_gap_eV": 0.28, "onset_of_direct_absorption_at_10_per_μm_eV": 5.1, "direct_absorption_at_589_nm_per_μm": 0, "efficiency_of_an_ideal_solar_cell_0.5_μm_thick_by_direct_absorption_percent": 0.0}, "structure": {"cell": {"a": 8.95, "b": 5.871, "c": 7.594, "beta": 92.57}, "sites": [["Ba", "2a", 0, 0, 0], ["Ti", "2c", 0, 0, 0.5], ["Nb", "4i", 0.3693, 0, 0.7042], ["O", "4i", 0.2128, 0, 0.5383], ["O", "4i", 0.3032, 0, 0.9228], ["O", "8j", 0.0153, 0.2337, 0.3149]], "relaxed_in": "r²SCAN", "starting_structure": "a calculated one from the Alexandria database"}, "ground_state": {"method": "r²SCAN", "program": "dft", "energy_above_hull_meV_per_atom": 122, "magnetic_order": "none"}, "notes_on_the_results": {"notes": ["Every transition is moved up by 1.15 eV, which makes the least direct gap 4.65 eV, as in HSE06. The band gap in HSE06 is 4.54 eV, and without phonons nothing is absorbed between the two.", "The transition across r²SCAN's least direct gap, at the zone-boundary point k = (0, 0, 0.5), is forbidden or nearly so: its Kane energy 2|p|²/m is under 0.01 eV. The first transition at that point whose mean Kane energy is 1 eV or more lies 2.14 eV higher.", "Some polarisation reaches 1 per μm at 4.77 eV, and at 5.02 eV all of them do, a spread of 0.25 eV. The first polarisation lies along b and the last at 35° from a, 90° apart.", "Up to 12 eV, the mean ε₂, smoothed by 0.1 eV, has peaks of 4.6 at 5.6 eV, 5.3 at 7.2 eV and 5.6 at 9.8 eV."]}, "run_times": {"this_property": ["HSE06 single point with band energies (12 atoms, 36 k-points, bands at 8 k-points): 13 s on 16 vCPUs (AMD EPYC).", "r²SCAN single point with independent-particle optics (12 atoms, 96 k-points, 48-point k-mesh for the optics, 109 bands, k·p interpolation between the k-points): 55 s on 4 vCPUs (AMD EPYC).", "r²SCAN single point with independent-particle optics (12 atoms, 96 k-points, 1 k-point for the optics, 43 empty bands): 17 s on 4 vCPUs (AMD EPYC).", "Together these used 8.3 vCPU-minutes."]}}